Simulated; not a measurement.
{"formula": "PtSnS", "space_group": "Pca2_1", "property": "band gap", "method": {"name": "HSE06, without phonons or spin–orbit coupling, but for the values that name the coupling", "program": "dft", "known_error": "In our tests on nine compounds of Pd, Pt or Ir without moments, none an oxide, fluoride or chloride, HSE06 missed the measured gap by 0.3 eV on average, either way."}, "notes": ["HSE06's band edges were sought on its k-mesh, at points where the ground state's bands lie at or near their edges, and where its own levels pointed to a narrower gap. So a place that symmetry doesn't fix is usually taken from those bands, and is only rough.", "The change that spin–orbit coupling makes to the gap is from HSE06 made self-consistent with it.", "Coordinates of k are in the reciprocal axes of the conventional cell."], "values": {"band_gap_eV": 1.02, "gap_type": "indirect", "valence_top_at": "near k = (0, 0.21, 0)", "conduction_bottom_at": "near k = (0.39, 0.5, 0.37)", "least_direct_gap_eV": 1.23, "least_direct_gap_at": "near k = (0, 0.17, 0)", "band_gap_with_spin_orbit_eV": 1.03, "least_direct_gap_with_spin_orbit_eV": 1.22}, "structure": {"cell": {"a": 6.166, "b": 6.173, "c": 6.144}, "sites": [["Pt", "4a", 0.0072, 0.2359, 0], ["Sn", "4a", 0.1164, 0.6334, 0.1131], ["S", "4a", 0.1196, 0.1278, 0.3788]], "relaxed_in": "r²SCAN", "starting_structure": "a calculated one from the Open Quantum Materials Database"}, "ground_state": {"method": "r²SCAN", "program": "dft", "energy_above_hull_meV_per_atom": 0, "band_gap_eV": 0.75, "band_gap_with_spin_orbit_eV": 0.76, "magnetic_order": "none"}, "run_times": {"this_property": ["HSE06 single point with band energies, 3 runs (12 atoms): from 33 s (3×3×3 k-mesh, bands at 4 k-points) to 87 s (54 k-points, bands at 1 k-point) on 16 vCPUs (AMD EPYC), summing to 3.2 min.", "HSE06 single point (12 atoms, 54 k-points): 33 s on 16 vCPUs (AMD EPYC).", "HSE06+SOC single point with band energies (12 atoms, 3×3×3 k-mesh, bands at 4 k-points): 5.7 min on 32 vCPUs (AMD EPYC).", "Together these used 4.0 vCPU-hours."]}}